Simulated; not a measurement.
{"formula": "CdZn4Te4S", "space_group": "Imm2", "property": "effective masses", "method": {"name": "r²SCAN+rVV10 without spin–orbit coupling or phonons, as the bare bands' conductivity masses, averaged over each edge's carriers at 300 K", "program": "The DFT code and BoltzTraP2 26.3.1", "known_error": "In our tests against HSE06 with spin–orbit coupling, r²SCAN's mean masses were 8% off for the electrons of 12 semiconductors and 13% off for the holes of nine, which were mostly too light."}, "notes": ["A carrier's mass is the harmonic mean over directions.", "The distance to the next band is the least at one k-point, among the states within 0.1 eV of the edge.", "Spin–orbit coupling on its heavy atoms can change the masses markedly.", "The remaining notes are on the crystal's structure and ground state.", "The gap in r²SCAN+rVV10 is typically 20 to 30% too narrow, by our tests.", "With spin–orbit coupling a gap in r²SCAN+rVV10 is usually too narrow, so it needn't be nearer the real one than the gap without."], "structure": {"cell": {"a": 4.277, "b": 21.186, "c": 6.039}, "sites": [["Cd", "2a", 0, 0, 0], ["Zn", "4d", 0, 0.2031, 0.0546], ["Zn", "4d", 0, 0.4077, 0.0528], ["Te", "4d", 0, 0.1009, 0.302], ["Te", "4d", 0, 0.3045, 0.3026], ["S", "2b", 0, 0.5, 0.2639]], "relaxed_in": "r²SCAN+rVV10", "starting_structure": "a calculated one, made by putting other elements into a structure from the Materials Project or the Crystallography Open Database and relaxing it with the learned potential PET-OMat"}, "values": {"electron_mass_mₑ": 0.13, "electron_masses_by_direction_mₑ": {"along c": 0.13, "along b": 0.13, "along a": 0.14}, "electron_density_of_states_mass_mₑ": 0.13, "effective_density_of_conduction_states_at_300_K_per_cm3": 1.1e+18, "conduction_bottom_at": "Γ", "distance_to_the_next_conduction_band_eV": 1.21, "hole_mass_mₑ": 0.39, "hole_masses_by_direction_mₑ": {"along a": 0.16, "along c": 0.61, "along b": 28}, "hole_density_of_states_mass_mₑ": 0.92, "effective_density_of_valence_states_at_300_K_per_cm3": 2.2e+19, "valence_top_at": "Γ", "distance_to_the_next_valence_band_eV": 0.08}, "ground_state": {"method": "r²SCAN+rVV10", "program": "dft", "energy_above_hull_meV_per_atom": 28, "magnetic_order": "none"}, "run_times": {"this_property": ["r²SCAN+rVV10 single point with band energies (10 atoms, 36 k-points, bands at 48 k-points): 58 s on 4 vCPUs (AMD EPYC).", "r²SCAN+rVV10 single point with band energies, 5 runs (10 atoms, 36 k-points): from 20 s (bands at 211 k-points) to 94 s (bands at 320 k-points) on 16 vCPUs, summing to 3.7 min.", "BoltzTraP2, band interpolation and Boltzmann transport (10 atoms, 5 bands, 631 irreducible k-points): 29 s on 4 vCPUs (AMD EPYC).", "Together these used 66 vCPU-minutes."]}}